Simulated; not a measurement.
{"formula": "CaAuGa", "space_group": "Pnma", "property": "surface energy and work function", "of": {"face": "(0 0 1)", "termination": "Ca, with Au at 0.81 Å beneath it as cut"}, "method": {"name": "r²SCAN on a slab", "program": "dft", "known_error": "In our r²SCAN tests, work functions were 0.2 eV too low on average and up to 0.7 (37 faces of 16 crystals), and five elements' mean surface energies within 21% of measurement; compounds' are untested."}, "notes": ["The surface stress is rough: in our test on one face of a metal, it went from 0.8 to 1.9 N/m with the mesh and the thickness.", "The cut breaks 18.1 Ca–Au (3.13 to 3.39 Å), 18.1 Ca–Ga (3.14 to 3.18 Å), 6.0 Au–Ga (2.64 Å) and 6.0 Ca–Ca (3.73 Å) bonds per nm², for the two new faces together.", "The slab is bare and stoichiometric. A learned potential (PET-OMat) chose its cut and starting positions, from which r²SCAN relaxed it. A reconstruction may have been missed, and no other thickness was tried.", "The values leave out spin–orbit coupling.", "The remaining notes are on the crystal's structure and ground state.", "A real form can lie above another if it is made at high pressure or temperature. DFT can also misrank two forms, as r²SCAN puts rutile above anatase, and hcp Co above bcc."], "caution": "The crystal's structure or ground state is in some doubt; see the notes after the results.", "structure": {"cell": {"a": 7.298, "b": 4.548, "c": 7.666}, "sites": [["Ca", "4c", 0.0062, 0.25, 0.1994], ["Au", "4c", 0.2956, 0.25, 0.907], ["Ga", "4c", 0.1802, 0.25, 0.5802]], "relaxed_in": "r²SCAN", "starting_structure": "a measured one from the Crystallography Open Database", "slab": {"atoms": 24, "thickness_A": 15.3, "surface_cell": {"a": 4.55, "b": 7.3, "gamma": 90.0}}}, "values": {"surface_energy_J_per_m2": 1.08, "work_function_eV": 2.83, "tensile_surface_stress_averaged_over_directions_N_per_m": 0.9, "outer_atoms_move_out_from_slab_middle_A": {"Ca": -0.15}}, "ground_state": {"method": "r²SCAN", "program": "dft", "energy_above_hull_meV_per_atom": 7, "magnetic_order": "none"}, "notes_on_the_results": {"notes": ["The remaining notes are on the crystal's structure and ground state.", "The crystal lies 7 meV per atom above another structure of this formula, one built by analogy with a form of AcAuGa, in space group Imm2."]}, "run_times": {"this_property": ["The learned potential PET-OMat, first guess at the structure, which DFT may not use (12 atoms): 15 s on 4 vCPUs (Intel Xeon).", "The learned potential PET-OMat, screening and relaxations of candidate slabs, 3 runs (at most 112 atoms): from 40 s (1 face) to 3.6 min (14 faces) on 16 vCPUs, summing to 5.5 min.", "r²SCAN relaxation in a fixed cell, 2 runs (24 atoms, cell with vacuum, 4 steps): 2.0 min (32 k-points) and 2.2 min (40 k-points) on 4 vCPUs.", "r²SCAN relaxation in a fixed cell, 3 runs (cell with vacuum): from 31 s (24 atoms, 40 k-points, 4 steps) to 3.0 min (48 atoms, 24 k-points, 5 steps) on 16 vCPUs (AMD EPYC), summing to 4.4 min.", "r²SCAN single point, 2 runs: 1.7 min (24 atoms, 72 k-points, cell with vacuum) and 2.2 min (12 atoms, 936 k-points) on 4 vCPUs (Intel Xeon).", "r²SCAN single point, 6 runs: from 15 s (12 atoms, 864 k-points) to 3.4 min (48 atoms, 48 k-points, cell with vacuum) on 16 vCPUs (AMD EPYC), summing to 7.0 min.", "r²SCAN single point (24 atoms, 96 k-points, cell with vacuum): 5 s on one H100 GPU.", "Together these used 5.1 vCPU-hours and 5 s of an H100.", "These runs were for 5 cuts of its faces together."]}}